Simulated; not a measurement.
{"formula": "Fe6Al2B", "space_group": "Fm-3m", "property": "relaxed structure and formation energy", "method": {"name": "r²SCAN", "program": "dft", "known_error": "On magnetic metals in our tests, it missed measured formation enthalpies by 0.08 eV per atom and volumes by 2% on average. Its competing phases and elements may have used any of our builds. Put on one zero, their energies agreed within 0.13 meV per atom in nine of ten, but about one magnetic run in fifty ended in another state."}, "notes": ["A learned potential took the relaxation's first steps, and DFT finished it. No distortion of lower symmetry was looked for, except any that an order of spins or orbitals brings, so the crystal may be unstable against one.", "The hull is built from a list of measured and predicted phases of these elements, in the same method. Most of those were relaxed by a learned potential and then loosely by DFT, which in a few left the potential's cell as it was.", "In our tests the cohesive energies of 22 transition metals missed by 0.4 eV per atom on average, and a compound carries its elements' errors in proportion.", "The states at the Fermi level are averaged over about 0.1 eV.", "The formation energy is relative to ferromagnetic bcc Fe, fcc Al and α-rhombohedral B.", "Our list of phases has no other structure of this formula, so none was compared.", "r²SCAN puts the magnetic metals Cr, Fe and Co too low in energy beside many of their compounds, so one that has been made can seem unstable, most of all where that element is among its competing phases. In our tests, the formation energies of CoSb, Co₂P, Zr₂Co, HfCo₂, FeGe, FeSi and Cr₃Si lay about 0.1 to 0.2 eV per atom above measured ones, but those of Pt's alloys with Cr or Fe (CrPt₃, FePt, FePt₃ and Fe₃Pt) lay about as far below.", "r²SCAN can give a metal moments that are too large, or that the real one lacks, and can choose the wrong order."], "values": {"formation_energy_eV_per_atom": -0.081, "energy_above_hull_meV_per_atom": 151, "cohesive_energy_eV_per_atom": 4.68, "band_gap_eV": 0.0, "states_at_fermi_level_per_eV_per_atom": 0.8, "unenhanced_sommerfeld_coefficient_mJ_per_K2_per_mol_of_atoms": 1.89, "density_g_per_cm3": 6.28, "volume_Å3_per_atom": 11.75, "magnetic_order": "ferromagnetic", "kind_of_order_is_decided_in_this_method": true, "net_moment_μB_per_formula_unit": 14.44, "dimensions_of_bonding": 3, "is_polar": false, "nearest_neighbours_Å": {"Fe–B": 1.99, "Fe–Al": 2.66}, "neighbours": {"Fe": "1 B at 1.99 Å, 8 Fe (4 at 2.50 and 4 at 2.81 Å) and 4 Al at 2.66 Å", "Al": "12 Fe at 2.66 Å [cuboctahedron]", "B": "6 Fe at 1.99 Å [BFe₆ octahedron]"}, "shortest_distances_of_other_pairs_Å": {"Al–Al": 3.75}, "lowest_mixture_of_other_formulas": [{"formula": "Fe2Al", "space_group": "P-3m1", "share_of_atoms": 0.667, "formation_energy_eV_per_atom": -0.227, "structure_is_from": "Alexandria"}, {"formula": "Fe2B", "space_group": "I4/mcm", "share_of_atoms": 0.333, "formation_energy_eV_per_atom": -0.243, "structure_is_from": "the Materials Project"}], "energy_above_that_mixture_meV_per_atom": 151}, "structure": {"cell": {"a": 7.506}, "sites": [["Fe", "24e", 0.2645, 0, 0], ["Al", "8c", 0.25, 0.25, 0.25], ["B", "4a", 0, 0, 0]], "relaxed_in": "r²SCAN", "before_relaxation": {"source": "a calculated one from the Alexandria database", "space_group": "Fm-3m", "cell": {"a": 7.432}, "sites": [["Fe", "24e", 0.2654, 0, 0], ["Al", "8c", 0.25, 0.25, 0.25], ["B", "4a", 0, 0, 0]]}}, "run_times": {"relaxation_and_ground_state": ["The learned potential PET-OMat, first guess at the structure, which DFT may not use (9 atoms): 7 s on 4 vCPUs (Intel Xeon).", "r²SCAN single point, 7 runs (9 atoms): from 3 s (432 k-points, light settings) to 9 s (432 k-points, spin-polarised, light settings) on 4 vCPUs (AMD EPYC), summing to 48 s.", "r²SCAN single point, 10 runs (18 atoms, spin-polarised): from 6 s (216 k-points, light settings) to 24 s (400 k-points) on 16 vCPUs (AMD EPYC), summing to 1.9 min.", "r²SCAN relaxation (9 atoms, 7×7×7 k-mesh, spin-polarised, 8 steps): 20 s on 4 vCPUs (AMD EPYC).", "r²SCAN relaxation, 4 runs (spin-polarised): from 15 s (9 atoms, 7×7×7 k-mesh, 8 steps) to 29 s (18 atoms, 245 k-points, 6 steps) on 16 vCPUs (AMD EPYC), summing to 83 s.", "r²SCAN single point with band energies (9 atoms, 1,024 k-points, bands at 83 k-points, spin-polarised): 8 s on 16 vCPUs (AMD EPYC).", "Together these used 60 vCPU-minutes."]}}